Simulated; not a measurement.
{"what": "The passage of one W atom through graphene with a six-atom hole (one ring) whose 6 rim atoms each carry one H.", "series": ["Metals through graphene with a six-atom hole (one ring) whose 6 rim atoms each carry one H (the metal changes)", "W through openings in graphene (the opening changes)", "W through sheets with a six-atom hole (one ring) whose 6 rim atoms each carry one H (the sheet changes)"], "method": "Plane-wave PAW DFT in our DFT code, with a smooth cutoff about 510 eV, Gaussian smearing of 0.05 eV, a dipole correction and a search for lower electronic states at each minimum and top. Structures, and every value that names no other method, are from r²SCAN+rVV10 on a shifted 2×2 k-mesh, at its own lattice constant. The values of HSE06+rVV10, rev-vdW-DF2, RPBE are single points at those structures, and not their own minima or saddles. HSE06's rVV10 has our DFT code's own fitted damping. RPBE has no dispersion. Each value under energies includes the change that r²SCAN+rVV10 gave on a shifted 4×4 k-mesh. The periodic cell is neutral, with one guest, and the sheet free-standing, with no substrate, metal film or field. Energies are static, with no zero-point or thermal terms, and with collinear spin and no spin–orbit coupling.", "search": "The learned potential PET-MAD-S 1.6 proposed the structures: it dropped the atom on up to ten spots of each face (or of one, where they're alike) and put it at 16 random places in the sheet, all within 3.4 Å of the defect's middle, and relaxed 4 ways through, of which 1 had its minima relaxed in DFT. The minima and tops given here were then relaxed in r²SCAN+rVV10, with every atom free and the cell fixed, the tops by a climbing elastic band. The atom was also dropped into the widest channel in r²SCAN+rVV10 itself. The path is the lowest over all those hops, which may be joined through copies by symmetry. Hops that looked far lower than the highest weren't climbed. No path was tried on which the atom stays behind in place of one of the sheet's, so a lower route may exist. The landings and the path were chosen on the coarser k-mesh. In choosing the deepest minimum, one more within 0.15 eV of the lowest was also compared on the finer one.", "lab_check": "The barriers are unchecked, as we found no measured one for a metal's passage through a known opening. Against related measurements, mostly on supported sheets or bulk crystals, r²SCAN+rVV10 missed two of our marks. Taking a top under the free atom's energy plus 0.3 eV as passable, it gave 4 of 5 reported outcomes (3 of them inferred with DFT's help), but not the only one that was blocked, Au at bilayer silica. For K on graphene it gave a binding 46% (0.46 eV) stronger, and a height just over 7% lower, than those on graphite, against marks of 25% and 7%. It met our marks on 6 bond lengths in graphene's holes (1.2% off on average; 4 are EXAFS fits of N-doped carbon powders) and on adatoms' sites and magnetism (5 of 6 right, but not Co's site).", "known_errors": "The search can miss a lower path or minimum. A second one, with other random starts and twice the effort, moved 5 of 58 random cases' barriers by over 0.1 eV: one down by 0.4 eV (53%), and four up by 8 to 14%. Another learned potential led DFT to a barrier over 0.1 eV lower in 2 of 27 (by 4 to 5%), and to such a deeper minimum in 1 of 28 (by 7% of its binding). Cells about twice as large moved 10 barriers by 0.05 eV on average (1.5% of their mean, but 45% of the smallest), and their binding energies by up to 7%, though the cases that depend most on the k-mesh weren't among them. In 4 cases VASP, on the same structures, differed by up to 0.02 eV in the barrier (at most 8%) and up to 0.13 eV in the binding energy (29% of that one).", "definitions": "A minimum counts if the guest has pulled none of the sheet's atoms from its place and lies within 4.2 Å of the defect's axis, or else only where no other was found. A landing is the lowest such one that an atom dropped from that side relaxed into, which can lie within the sheet, or at which the proposed paths stopped at over 0.5 Å from the middle on that side, if the way from there has the same top. A barrier is the path's top over that landing, so it leaves out the energy to get away again afterwards. The binding energy is the free atom's and the empty sheet's, less that of the deepest minimum that counts, which needn't lie on the path. A height is over the sheet's middle plane, as that lies about the atom. The solid metal is bcc W.", "empty_sheet": {"cell": "C66H6", "unstrained_lattice_constant_A": 2.455, "faces_are_alike": true, "widest_straight_channel_radius_to_the_nuclei_A": 1.82, "buckling_A": 0.02, "cell_moment_muB": {"r²SCAN+rVV10": 0.0, "HSE06+rVV10": 0.0, "rev-vdW-DF2": 0.0, "RPBE": 0.0}, "work_function_of_the_upper_face_eV": 4.26, "about": "This is the lowest form that was found from starts near the plain cut. One whose atoms have hopped to other sites could be lower.", "largest_move_as_the_opening_relaxed_A": 0.13}, "free_atom_moment_muB": {"r²SCAN+rVV10": 6.0, "HSE06+rVV10": 6.0, "rev-vdW-DF2": 6.0, "RPBE": 6.0}, "outcome": "A trap lies on the path, out of which the atom has to climb about 2.3 eV in r²SCAN+rVV10, more than the barrier from above.", "energies": {"barrier_from_above_eV": {"r²SCAN+rVV10": 0.65, "HSE06+rVV10": 0.85, "rev-vdW-DF2": 0.62, "RPBE": 0.75}, "binding_energy_eV": {"r²SCAN+rVV10": 1.37, "HSE06+rVV10": 1.36, "rev-vdW-DF2": 1.61, "RPBE": 0.9}, "top_over_the_free_atom_eV": {"r²SCAN+rVV10": -0.72, "HSE06+rVV10": -0.51, "rev-vdW-DF2": -0.99, "RPBE": -0.15}, "deepest_minimum_over_the_solid_metal_eV": {"r²SCAN+rVV10": 6.99}, "top_over_the_solid_metal_eV": {"r²SCAN+rVV10": 7.64}, "deepest_minimum_over_an_adatom_on_the_perfect_sheet_eV": {"r²SCAN+rVV10": -0.78, "HSE06+rVV10": -0.81, "rev-vdW-DF2": -0.94, "RPBE": -0.84}, "top_over_an_adatom_on_the_perfect_sheet_eV": {"r²SCAN+rVV10": -0.13, "HSE06+rVV10": 0.04, "rev-vdW-DF2": -0.31, "RPBE": -0.09}}, "agreement": {"barrier_from_above": "The 4 functionals span 0.23 eV (35% of r²SCAN+rVV10's value), and agree on the sign.", "binding_energy": "The 4 functionals span 0.71 eV (52% of r²SCAN+rVV10's value), and agree on the sign.", "top_over_the_free_atom": "The 4 functionals span 0.84 eV (117% of r²SCAN+rVV10's value), and agree on the sign."}, "landing_from_above": {"height_A": 1.61, "nearest_neighbours_A": {"C": [2.18, 2.18, 2.38, 2.38]}, "guest_hirshfeld_moment_muB": 3.69, "guest_bader_charge_e": 0.7, "largest_move_of_a_sheet_atom_A": 1.02, "cell_moment_muB": {"r²SCAN+rVV10": 4.0, "HSE06+rVV10": 4.0, "rev-vdW-DF2": 4.0, "RPBE": 4.0}, "work_function_of_the_upper_face_eV": 4.18}, "top_of_the_path": {"height_A": 0.38, "nearest_neighbours_A": {"H": [1.78], "C": [2.08, 2.13]}, "guest_hirshfeld_moment_muB": 2.95, "guest_bader_charge_e": 0.92, "largest_move_of_a_sheet_atom_A": 1.57, "cell_moment_muB": {"r²SCAN+rVV10": 4.0, "HSE06+rVV10": 4.0, "rev-vdW-DF2": 4.0, "RPBE": 4.0}, "work_function_of_the_upper_face_eV": 4.15, "energy_of_bending_the_sheet_alone_eV": 3.34}, "lower_minimum_with_an_atom_of_the_sheet_out_of_its_place": {"under_the_deepest_that_counts_eV": 1.65, "height_A": -0.0, "from_the_axis_A": 1.06, "nearest_neighbours_A": {"H": [1.71, 1.71], "C": [2.04, 2.04]}, "sheet_bonds_opened": ["C–H from 1.08 to 3.13 Å", "C–H from 1.08 to 3.12 Å"]}, "path": {"about": "From above to below, in r²SCAN+rVV10, without the finer mesh. Energies count from the landing from above, and the images' include the smearing's entropy.", "steps": [{"minimum_eV": 0.0, "height_A": 1.61, "nearest_neighbours_A": {"C": [2.18, 2.18, 2.38, 2.38]}}, {"hop": "climbed", "top_eV": 0.68, "images_height_A": [1.61, 1.31, 0.38, -0.11, -0.64, -0.26, -0.2, -0.42, -1.07], "images_eV": [0.0, 0.17, 0.68, -0.55, -1.18, -0.91, -0.73, -1.02, -1.43], "images_cell_moment_muB": [4.0, 4.0, 4.0, 2.0, 2.0, 2.0, 2.0, 2.0, 0.0], "its_dips_relaxed": [{"minimum_eV": -1.43, "height_A": -1.07, "nearest_neighbours_A": {"H": [1.69, 1.73], "C": [1.94, 1.94, 2.53, 2.53]}}]}, {"minimum_eV": -1.43, "height_A": -1.07, "nearest_neighbours_A": {"H": [1.69, 1.73], "C": [1.93, 1.94, 2.53, 2.53]}}, {"hop": "climbed", "top_eV": 0.13, "images_height_A": [-1.07, -0.22, -0.85, 0.09, 0.01, 0.05, -0.0, 0.0], "images_eV": [-1.43, -0.74, -1.32, -0.27, -1.65, 0.13, -1.64, -1.64], "images_cell_moment_muB": [0.0, 2.0, 0.0, 2.0, 2.0, 2.0, 2.0, 2.0], "its_dips_relaxed": [{"minimum_eV": -1.43, "height_A": -1.07, "nearest_neighbours_A": {"H": [1.69, 1.73], "C": [1.94, 1.94, 2.53, 2.53]}}, {"minimum_eV": -1.65, "height_A": -0.0, "nearest_neighbours_A": {"H": [1.71, 1.71], "C": [2.04, 2.04]}}]}, {"minimum_eV": -1.64, "height_A": 0.0, "nearest_neighbours_A": {"H": [1.71, 1.71], "C": [2.04, 2.04]}}, {"hop": "not climbed, as it looked far lower than the highest"}, {"minimum_eV": -1.43, "height_A": 1.07, "nearest_neighbours_A": {"H": [1.69, 1.73], "C": [1.93, 1.94, 2.53, 2.53]}}, {"hop": "a copy of another by symmetry", "top_eV": 0.68, "images_height_A": [1.07, 0.42, 0.2, 0.26, 0.64, 0.11, -0.38, -1.31, -1.61], "images_eV": [-1.43, -1.02, -0.73, -0.91, -1.18, -0.55, 0.68, 0.17, 0.0], "images_cell_moment_muB": [0.0, 2.0, 2.0, 2.0, 2.0, 2.0, 4.0, 4.0, 4.0], "its_dips_relaxed": [{"minimum_eV": -1.43, "height_A": 1.07, "nearest_neighbours_A": {"H": [1.69, 1.73], "C": [1.94, 1.94, 2.53, 2.53]}}]}, {"minimum_eV": 0.0, "height_A": -1.61, "nearest_neighbours_A": {"C": [2.18, 2.18, 2.38, 2.38]}}], "crosses_this_far_from_the_axis_A": 1.1}, "structures": {"about": "Cartesian positions in Å, from r²SCAN+rVV10, of the guest and of 24 of the sheet's atoms about its way.", "cell": [[14.728, 0.0, 0.0], [-7.364, 12.755, 0.0], [0.0, 0.0, 14.0]], "empty": ["C -1.22 3.55 0.00", "C 0.00 2.89 -0.01", "C 2.47 -2.83 0.00", "C 2.51 -1.45 0.00", "C 2.51 1.45 -0.01", "C 3.69 0.72 0.00", "C 1.22 3.55 -0.01", "C 2.47 2.83 -0.01", "C 3.69 -0.72 0.00", "C -3.69 0.72 0.00", "C -2.47 -2.83 0.01", "C -1.22 -3.55 0.01", "C -3.69 -0.72 0.00", "C -2.51 -1.45 0.01", "C -2.50 1.45 0.00", "C -2.47 2.83 0.00", "C 0.00 -2.89 0.01", "C 1.22 -3.55 0.00", "H -1.57 -0.91 0.01", "H -1.57 0.91 0.00", "H 0.00 1.82 -0.01", "H 1.57 0.91 -0.01", "H 1.57 -0.91 0.00", "H 0.00 -1.82 0.01"], "landing_from_above": ["W -1.10 -1.90 1.39", "C -1.21 3.55 0.14", "C 0.00 2.89 0.20", "C 2.47 -2.84 -0.03", "C 2.50 -1.44 0.02", "C 2.50 1.45 0.21", "C 3.68 0.72 0.14", "C 1.22 3.55 0.18", "C 2.47 2.83 0.18", "C 3.68 -0.72 0.09", "C -3.69 0.72 -0.03", "C -2.47 -2.86 -0.31", "C -1.24 -3.57 -0.31", "C -3.69 -0.70 -0.11", "C -2.43 -1.41 -0.27", "C -2.50 1.44 0.02", "C -2.46 2.82 0.08", "C 0.00 -2.81 -0.27", "C 1.24 -3.55 -0.11", "H -1.75 -0.93 -0.99", "H -1.57 0.89 0.02", "H 0.00 1.82 0.26", "H 1.58 0.90 0.27", "H 1.56 -0.92 0.03", "H 0.07 -1.98 -0.99"], "top_of_the_path": ["W -0.54 -0.80 0.27", "C -1.21 3.56 -0.03", "C 0.00 2.90 0.04", "C 2.46 -2.83 0.26", "C 2.52 -1.45 0.39", "C 2.51 1.45 0.19", "C 3.69 0.73 0.24", "C 1.22 3.55 0.07", "C 2.47 2.83 0.14", "C 3.69 -0.71 0.27", "C -3.69 0.71 -0.23", "C -2.46 -2.88 -0.24", "C -1.24 -3.56 -0.08", "C -3.70 -0.70 -0.30", "C -2.43 -1.43 -0.47", "C -2.50 1.45 -0.27", "C -2.46 2.83 -0.10", "C -0.02 -2.80 0.06", "C 1.21 -3.53 0.17", "H -1.98 -1.21 -1.47", "H -1.58 0.96 -0.63", "H 0.00 1.82 0.09", "H 1.58 0.90 0.15", "H 1.62 -0.92 0.71", "H 0.14 -1.88 -0.96"]}, "run_times": ["relaxation with r²SCAN+rVV10 in our DFT code (2 atoms): 4 s on 8 vCPUs (AMD EPYC).", "starting structures, relaxed by the learned potential PET-MAD-S 1.6 (72 atoms): 65 s on 4 vCPUs (AMD EPYC).", "r²SCAN+rVV10 relaxations in our DFT code, with searches for lower electronic states, 16 runs (72 to 73 atoms): 57 to 848 s each on 16 vCPUs (AMD EPYC).", "a search for resting places and paths, by the learned potential PET-MAD-S 1.6 (73 atoms): 1,430 s on 8 vCPUs (AMD EPYC).", "r²SCAN+rVV10 climbing elastic band in our DFT code, with a search for lower electronic states at its top, 3 runs (73 atoms): 2,013 to 2,614 s each on 16 vCPUs (AMD EPYC).", "single points in our DFT code, with searches for lower electronic states, by r²SCAN+rVV10, rev-vdW-DF2, RPBE, 5 runs (1 to 73 atoms): 49 to 710 s each on 16 vCPUs (AMD EPYC, Intel Xeon 6975P-C).", "HSE06+rVV10 single point in our DFT code, started from r²SCAN+rVV10's, with searches for lower electronic states, 4 runs (1 to 73 atoms): 19 to 34 s each on one H200.", "single points in our DFT code, with searches for lower electronic states, by r²SCAN+rVV10 (72 atoms): 176 s on 16 vCPUs (AMD EPYC).", "r²SCAN+rVV10 relaxation of the solid metal in our DFT code (1 atoms): 9 s on 8 vCPUs (AMD EPYC)."]}